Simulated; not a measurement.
{"formula": "YMnGeO5", "space_group": "P-1", "property": "refractive index and optical absorption", "method": {"name": "r²SCAN+U by independent particles, moved to HSE06's gap, without excitons, local fields, phonons or spin–orbit coupling", "program": "dft", "known_error": "We have no test on magnets, and in our tests on 54 other crystals with direct gaps over 1.2 eV, it missed the refractive index measured below the gap by 3% on average."}, "notes": ["In a magnet one shift for all transitions is crude, and those within an ion's own shell, which colour many such crystals, are missing.", "The onsets share the error of HSE06's gap. In our tests on 44 magnetic insulators of 3d metals, HSE06 missed the measured gap, mostly an edge of absorption, by 0.7 eV on average, and was usually too wide.", "The remaining notes are on the crystal's structure and ground state.", "In our tests on oxides, the gap in r²SCAN with a U missed measured ones by 0.5 eV on average, and was about as often too wide as too narrow.", "r²SCAN+U can choose the wrong magnetic order, or give one to a crystal that really has none."], "values": {"refractive_index_at_long_wavelengths": 1.96, "electronic_permittivity": 3.85, "refractive_index_at_589_nm": 2.01, "refractive_index_at_589_nm_by_polarisation": {"at 36° from a": 1.93, "at 25° from b": 2.0, "at 4° from c": 2.11}, "birefringence_at_long_wavelengths": 0.152, "birefringence_at_589_nm": 0.181, "abbe_number": 26, "onset_of_direct_absorption_at_1_per_μm_eV": 3.33, "onset_above_band_gap_eV": 0.21, "onset_of_direct_absorption_at_10_per_μm_eV": 4.37, "direct_absorption_at_589_nm_per_μm": 0, "efficiency_of_an_ideal_solar_cell_0.5_μm_thick_by_direct_absorption_percent": 1.9}, "structure": {"cell": {"a": 5.502, "b": 5.709, "c": 6.867, "alpha": 107.1, "beta": 98.29, "gamma": 108.1}, "sites": [["Y", "2i", 0.3531, 0.6999, 0.2247], ["Mn", "1a", 0, 0, 0], ["Mn", "1b", 0, 0, 0.5], ["Ge", "2i", 0.3068, 0.6609, 0.7383], ["O", "2i", 0.0368, 0.6534, 0.8512], ["O", "2i", 0.0867, 0.9225, 0.2401], ["O", "2i", 0.2892, 0.3457, 0.5925], ["O", "2i", 0.3269, 0.8603, 0.5877], ["O", "2i", 0.4271, 0.2507, 0.0419]], "relaxed_in": "r²SCAN+U (U = 1.7 eV on Mn)", "starting_structure": "a calculated one from the Open Quantum Materials Database"}, "ground_state": {"method": "r²SCAN+U", "program": "dft", "energy_above_hull_meV_per_atom": 18, "magnetic_order": "antiferromagnetic"}, "notes_on_the_results": {"notes": ["Every transition is moved up by 1.48 eV, which makes the least direct gap 3.19 eV, as in HSE06. The band gap in HSE06 is 3.12 eV, and without phonons nothing is absorbed between the two.", "The transition across r²SCAN+U's least direct gap is forbidden or nearly so: its Kane energy 2|p|²/m is under 0.01 eV. The first transition at that point whose mean Kane energy is 1 eV or more lies 2.79 eV higher.", "Some polarisation reaches 1 per μm at 3.25 eV, and at 4.26 eV all of them do, a spread of 1.01 eV. The first polarisation lies at 18° from b and the last at 22° from a, 53° apart.", "Up to 10 eV, the mean ε₂, smoothed, has peaks of 0.24 at 3.5 eV, 2.5 at 4.5 eV and 3.2 at 7.2 eV.", "Sunlight (AM1.5G) offers 1.3 mA/cm² above the band gap of 3.12 eV, of which a film 500 nm thick on a mirror, with no reflection at its front, absorbs 0.7 by direct transitions. With only the radiative loss of a perfect absorber with that gap, a film's efficiency would be 1.9%."]}, "run_times": {"this_property": ["HSE06 single point with band energies (32 atoms, 18 k-points, bands at 6 k-points, spin-polarised): 84 s on 16 vCPUs (AMD EPYC).", "r²SCAN+U single point with independent-particle optics, 2 runs (32 atoms, 120 k-points, spin-polarised): 1.9 min (1 k-point for the optics, 84 empty bands) and 87 min (126 empty bands) on 16 vCPUs (AMD EPYC).", "Together these used 24 vCPU-hours."]}}